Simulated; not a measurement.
{"formula": "Na10Be4Si4O17", "space_group": "P-43m", "property": "dielectric response", "method": {"name": "r²SCAN perturbation theory, at 0 K", "program": "dft", "known_error": "In our tests against measurements, in r²SCAN, electronic permittivities of main-group and closed-shell compounds were typically 4% too high (65 crystals), and static ones under 20 were 4% off (85, mostly measured at room temperature)."}, "notes": ["The indices and the reflectance, at normal incidence, hold well below the gap and above the vibrations, and the polarisability is by Clausius and Mossotti's relation.", "Tensors have x along a and y in the plane of a and b, and a Born tensor is that of the atom at its site's listed position, with a row for each direction of the field. An element's sites are numbered in the structure's order.", "The listed frequencies are harmonic, at Γ and transverse, with each degenerate set given once. Stability away from Γ wasn't calculated.", "The static permittivity is for a cell that keeps its shape, so it leaves out any part from a piezoelectric strain.", "The remaining notes are on the crystal's structure and ground state.", "The gap in r²SCAN is typically 20 to 30% too narrow, by our tests."], "structure": {"cell": {"a": 7.254}, "sites": [["Na", "3c", 0, 0.5, 0.5], ["Na", "3d", 0.5, 0, 0], ["Na", "4e", 0.3403, 0.3403, 0.3403], ["Be", "4e", 0.1331, 0.1331, 0.1331], ["Si", "4e", 0.7794, 0.7794, 0.7794], ["O", "1a", 0, 0, 0], ["O", "4e", 0.6526, 0.6526, 0.6526], ["O", "12i", 0.2612, 0.2612, 0.0001]], "relaxed_in": "r²SCAN", "starting_structure": "a calculated one from the Materials Project"}, "values": {"static_permittivity": 7.63, "electronic_permittivity": 2.45, "ionic_permittivity": 5.18, "refractive_index": 1.56, "principal_refractive_indices": [1.565, 1.565, 1.565], "birefringence": 0.0, "reflectance_below_the_gap": 0.049, "electronic_polarisability_Å3_per_formula_unit": 29.7, "static_permittivity_tensor": [[7.63, 0, 0], [0, 7.63, 0], [0, 0, 7.63]], "electronic_permittivity_tensor": [[2.45, 0, 0], [0, 2.45, 0], [0, 0, 2.45]], "born_charges_e": [{"site": "Na1", "mean": 1.13, "tensor": [[0.99, 0, 0], [0, 1.2, 0], [0, 0, 1.2]]}, {"site": "Na2", "mean": 1.05, "tensor": [[1.33, 0, 0], [0, 0.91, 0], [0, 0, 0.91]]}, {"site": "Na3", "mean": 1.09, "tensor": [[1.09, 0.05, 0.05], [0.05, 1.09, 0.05], [0.05, 0.05, 1.09]]}, {"site": "Be", "mean": 1.63, "tensor": [[1.63, -0.12, -0.12], [-0.12, 1.63, -0.12], [-0.12, -0.12, 1.63]]}, {"site": "Si", "mean": 2.64, "tensor": [[2.64, 0.2, 0.2], [0.2, 2.64, 0.2], [0.2, 0.2, 2.64]]}, {"site": "O1", "mean": -1.76}, {"site": "O2", "mean": -1.61, "tensor": [[-1.61, -0.24, -0.24], [-0.24, -1.61, -0.24], [-0.24, -0.24, -1.61]]}, {"site": "O3", "mean": -1.65, "tensor": [[-1.45, -0.22, 0.04], [-0.22, -1.45, 0.04], [0.08, 0.08, -2.05]]}], "infrared_active_frequencies_cm-1": [96, 151, 177, 190, 218, 230, 283, 328, 401, 464, 546, 637, 695, 744, 874, 926, 1027], "permittivity_that_each_adds": [1.43, 0.57, 0.59, 0.02, 0.35, 1.03, 0.14, 0.09, 0.01, 0.1, 0.09, 0.11, 0.06, 0.05, 0.16, 0.32, 0.05], "other_optical_frequencies_cm-1": [61, 141, 151, 151, 193, 200, 237, 241, 245, 278, 294, 361, 404, 452, 472, 499, 530, 761, 795, 845, 853, 888, 892, 1073], "highest_polar_longitudinal_frequency_cm-1": 1060}, "ground_state": {"method": "r²SCAN", "program": "dft", "energy_above_hull_meV_per_atom": 3, "magnetic_order": "none"}, "notes_on_the_results": {"notes": ["Of the 5.18 that the ions add to the mean permittivity, 1.43 comes from the vibration at 96 cm⁻¹ (kinetic energy 92% Na), 1.03 from that at 230 cm⁻¹ (76% Na and 21% O) and 0.59 from that at 177 cm⁻¹ (80% Na and 14% O). The polar vibrations' mean frequency, weighted by what each adds and taken over inverse squares, is 149 cm⁻¹.", "The lowest optical vibration's kinetic energy is 50% O, 36% Na and 12% Si, and the highest one's 55% O and 41% Si."]}, "run_times": {"this_property": ["r²SCAN DFPT Γ-point phonons, permittivity and Born charges with their ground state (35 atoms, 32 k-points, further k-points of its own for the field's response): 48 s on 16 vCPUs (AMD EPYC)."]}}